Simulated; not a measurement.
{"formula": "CsRbRuF6", "space_group": "P312", "property": "relaxed structure and formation energy", "method": {"name": "r²SCAN", "program": "dft", "known_error": "On oxides and halides in our tests, it missed measured formation enthalpies by 0.07 eV per atom and volumes by 1% on average. Its competing phases and elements may have used any of our builds. Put on one zero, their energies agreed within 0.13 meV per atom in nine of ten, but about one magnetic run in fifty ended in another state."}, "notes": ["A learned potential took the relaxation's first steps, and DFT finished it. No distortion of lower symmetry was looked for, except any that an order of spins or orbitals brings, so the crystal may be unstable against one.", "The hull is built from a list of measured and predicted phases of these elements, in the same method. Most of those were relaxed by a learned potential and then loosely by DFT, which in a few left the potential's cell as it was.", "In our tests the cohesive energies of 22 transition metals missed by 0.4 eV per atom on average, and a compound carries its elements' errors in proportion.", "The formation energy is relative to bcc Cs, bcc Rb, hcp Ru and F₂ molecules.", "Our list of phases has no other structure of this formula, so none was compared.", "The calculation leaves out spin–orbit coupling, which is strong on Ru, and can change or remove the moments, and with them the order and any gap.", "r²SCAN can choose the wrong magnetic order, or give one to a crystal that really has none."], "caution": "Some of these results are doubtful; see the notes after them.", "structure": {"cell": {"a": 6.493, "c": 5.67}, "sites": [["Cs", "1a", 0, 0, 0], ["Rb", "1d", "1/3", "2/3", 0.5], ["Ru", "1f", "2/3", "1/3", 0.5], ["F", "6l", 0.4228, 0.0911, 0.6963]], "relaxed_in": "r²SCAN", "before_relaxation": {"source": "a calculated one from the Alexandria database", "space_group": "P312", "cell": {"a": 6.6, "c": 5.557}, "sites": [["Cs", "1a", 0, 0, 0], ["Rb", "1d", "1/3", "2/3", 0.5], ["Ru", "1f", "2/3", "1/3", 0.5], ["F", "6l", 0.4215, 0.0892, 0.7004]]}}, "values": {"formation_energy_eV_per_atom": -2.543, "energy_above_hull_meV_per_atom": 67, "cohesive_energy_eV_per_atom": 3.99, "band_gap_eV": 0.7, "gap_is_direct": true, "least_direct_gap_eV": 0.7, "density_g_per_cm3": 3.48, "volume_Å3_per_atom": 23.0, "magnetic_order": "ferromagnetic", "kind_of_order_is_decided_in_this_method": false, "net_moment_μB_per_formula_unit": 2.0, "dimensions_of_bonding": 3, "is_polar": false, "nearest_neighbours_Å": {"Ru–F": 1.93, "Rb–F": 2.75, "Cs–F": 3.04}, "neighbours": {"Cs": "6 F at 3.04 Å [CsF₆ octahedron, angles 77 to 104°]", "Rb": "6 F at 2.75 Å", "Ru": "6 F at 1.93 Å [RuF₆ octahedron]", "F": "1 Ru at 1.93 Å, 1 Rb at 2.75 Å and 1 Cs at 3.04 Å"}, "shortest_distances_of_other_pairs_Å": {"Rb–Ru": 3.75}, "lowest_mixture_of_other_formulas": [{"formula": "Cs2RuF6", "space_group": "P-3m1", "share_of_atoms": 0.5, "formation_energy_eV_per_atom": -2.616, "structure_is_by_analogy": true}, {"formula": "Rb2RuF6", "space_group": "P-3m1", "share_of_atoms": 0.5, "formation_energy_eV_per_atom": -2.604, "structure_is_from": "OQMD"}], "energy_above_that_mixture_meV_per_atom": 67}, "notes_on_the_results": {"notes": ["Another state ties with parallel spins, which are shown by convention.", "The lowest orders that were compared lie within 1 meV per magnetic atom of each other, so in this method the crystal would order only below about 10 K, if at all, unless other pairs of spins couple more strongly.", "The magnetic order is undecided, since the lowest states are too close to rank with confidence.", "A distortion to a lower symmetry strains the crystal by up to 0.6% and shifts atoms by up to 0.04 Å, which is averaged out in the structure that is given. Before that averaging, Ru has 6 F (4 at 1.92 and 2 at 1.95 Å).", "The band gap is direct, at M. Both edges of the gap belong to the minority spin. The conduction bands are as low at Γ, to within 0.01 eV.", "Without a U, the gap in r²SCAN of a compound with moments on an open d shell can be several times too narrow."]}, "run_times": {"relaxation_and_ground_state": ["The learned potential PET-MAD, first guess at the structure, which DFT may not use (9 atoms): 8 s on 4 vCPUs (Intel Xeon).", "r²SCAN single point, 6 runs (spin-polarised): from 20 s (9 atoms, 4×4×4 k-mesh) to 40 s (9 atoms, 192 k-points, light settings) on 4 vCPUs (Intel Xeon), summing to 3.0 min.", "r²SCAN single point (9 atoms, 576 k-points, spin-polarised): 27 s on 16 vCPUs (Intel Xeon).", "r²SCAN relaxation (9 atoms, 252 k-points, spin-polarised, 7 steps): 88 s on 16 vCPUs (Intel Xeon).", "r²SCAN single point, 7 runs (9 atoms, light settings): from 11 s (150 k-points) to 44 s (96 k-points, spin-polarised) on 4 vCPUs (Intel Xeon), summing to 2.9 min.", "r²SCAN single point, 11 runs (spin-polarised): from 9 s (18 atoms, 48 k-points, light settings) to 2.3 min (36 atoms, 96 k-points) on 16 vCPUs, summing to 6.7 min.", "r²SCAN relaxation, 3 runs (spin-polarised): from 21 s (9 atoms, 90 k-points, 8 steps) to 71 s (36 atoms, 30 k-points, 5 steps) on 16 vCPUs, summing to 2.0 min.", "r²SCAN single point with band energies, 2 runs (9 atoms, 192 k-points, spin-polarised): 22 s (bands at 28 k-points) and 36 s (bands at 189 k-points) on 16 vCPUs (Intel Xeon).", "Together these used 3.5 vCPU-hours."]}}